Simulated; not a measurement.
{"formula": "ScFe4Al8", "space_group": "I4/mmm", "property": "plasma frequency and Fermi velocity", "method": {"name": "r²SCAN", "program": "The DFT code and BoltzTraP2 26.3.1", "known_error": "In our tests on 28 metals, its plasma frequencies missed the measured ones by 13% in the median and were mostly too high, most of all in the magnets Fe and FeSn, at 1.7 and 2.6 times the measured."}, "notes": ["BoltzTraP2 interpolated the bands from 714 irreducible k-points. The sums over the Fermi surface are at 300 K, without spin–orbit coupling. The plasma frequency is Drude's, unscreened. All electrons are taken to have one mean free path λ, which isn't calculated. Correlations that make electrons heavier are left out.", "These are the figures of the magnetic order that is given, and can change much with that order.", "The remaining notes are on the crystal's structure and ground state.", "r²SCAN can give a metal moments that are too large, or that the real one lacks, and can choose the wrong order."], "structure": {"cell": {"a": 8.609, "c": 4.97}, "sites": [["Sc", "2a", 0, 0, 0], ["Fe", "8f", 0.25, 0.25, 0.25], ["Al", "8i", 0.3374, 0, 0], ["Al", "8j", 0.2815, 0.5, 0]], "relaxed_in": "r²SCAN", "starting_structure": "a calculated one from the Materials Project"}, "values": {"plasma_frequency_eV": 3.94, "rms_fermi_velocity_1e5_m_per_s": 4.39, "resistivity_times_mean_free_path_1e-16_ohm_m2": 15.5, "lowest_plasma_frequency_eV": 2.94, "highest_plasma_frequency_eV": 4.36, "resistivity_times_mean_free_path_along_best_axis_1e-16_ohm_m2": 12.9, "resistivity_times_mean_free_path_along_worst_axis_1e-16_ohm_m2": 26.6, "spin_polarisation_of_current_percent": 13}, "ground_state": {"method": "r²SCAN", "program": "dft", "energy_above_hull_meV_per_atom": 0, "magnetic_order": "ferromagnetic"}, "notes_on_the_results": {"notes": ["The plasma frequency is 4.36 eV in the ab plane and 2.94 along c, with a root mean square of 3.94.", "The resistivity times λ is 12.9 × 10⁻¹⁶ Ω m² in the ab plane and 26.6 along c, with a harmonic mean of 15.5.", "The mean plasma frequency is 2.97 eV for the majority spin and 2.60 eV for the minority spin, which add in squares. In these sums the two spins have 0.13 and 0.31 states per eV and atom, with root-mean-square velocities of 6.13 and 3.43 × 10⁵ m/s. With one relaxation time, the current's spin polarisation is 13%, in favour of the majority spin."]}, "run_times": {"this_property": ["r²SCAN single point with band energies, 8 runs (13 atoms, 640 k-points, spin-polarised): from 18 s (bands at 285 k-points) to 52 s (bands at 320 k-points) on 16 vCPUs, summing to 4.6 min.", "BoltzTraP2, band interpolation and Boltzmann transport, 4 runs (13 atoms): from 5 s (11 bands, 51 irreducible k-points) to 13 s (13 bands, 714 irreducible k-points) on 4 vCPUs (AMD EPYC), summing to 37 s.", "Together these used 76 vCPU-minutes."]}}